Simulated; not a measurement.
{"formula": "K2Pt(CO3)2", "space_group": "C2/m", "property": "refractive index and optical absorption", "method": {"name": "r²SCAN by independent particles, moved to HSE06's gap, without excitons, local fields, phonons or spin–orbit coupling", "program": "dft", "known_error": "In our tests on 54 crystals with direct gaps over 1.2 eV, it missed the refractive index measured below the gap by 3% on average, while Abbe numbers were about a quarter too high, and absorption near the edge was often only half the measured."}, "notes": ["If p, d or f levels of Pt form a band edge, spin–orbit coupling mixes them, which can brighten a weak or forbidden transition, though not one that parity forbids, and can shrink the spread between polarisations.", "If this gap lies between the filled and the empty d levels of Pt, excitations within that shell can absorb light far below it.", "The onsets share the error of HSE06's gap. We have no test on such crystals, and in our tests on nine compounds of Pd, Pt or Ir without moments, none an oxide, fluoride or chloride, HSE06 missed the measured gap by 0.3 eV on average, either way.", "Coordinates of k are in the reciprocal axes of the conventional cell.", "The remaining notes are on the crystal's structure and ground state.", "In our tests on compounds of Rh, Ir, Pd, Pt or Au with oxygen or a halogen, the gap in r²SCAN was typically 30 to 50% narrower than HSE06's, which may itself be too wide."], "structure": {"cell": {"a": 11.438, "b": 5.02, "c": 6.089, "beta": 116.47}, "sites": [["K", "4i", 0.1956, 0, 0.7109], ["Pt", "2a", 0, 0, 0], ["C", "4i", 0.4976, 0, 0.7654], ["O", "4i", 0.3845, 0, 0.1826], ["O", "8j", 0.072, 0.281, 0.2672]], "relaxed_in": "r²SCAN", "starting_structure": "a calculated one from the Alexandria database"}, "values": {"refractive_index_at_long_wavelengths": 1.7, "electronic_permittivity": 2.88, "refractive_index_at_589_nm": 1.72, "refractive_index_at_589_nm_by_polarisation": {"at 12° from c": 1.63, "at 14° from a": 1.71, "along b": 1.82}, "birefringence_at_long_wavelengths": 0.176, "birefringence_at_589_nm": 0.191, "abbe_number": 41, "onset_of_direct_absorption_at_1_per_μm_eV": 4.77, "onset_above_band_gap_eV": 1.6, "onset_of_direct_absorption_at_10_per_μm_eV": 6.11, "direct_absorption_at_589_nm_per_μm": 0, "efficiency_of_an_ideal_solar_cell_0.5_μm_thick_by_direct_absorption_percent": 0.2}, "ground_state": {"method": "r²SCAN", "program": "dft", "energy_above_hull_meV_per_atom": 22, "magnetic_order": "none"}, "notes_on_the_results": {"notes": ["Every transition is moved up by 1.47 eV, which makes the least direct gap 3.20 eV, as in HSE06. The band gap in HSE06 is 3.17 eV, and without phonons nothing is absorbed between the two.", "The transition across r²SCAN's least direct gap, at the zone-boundary point k = (0.5, 0.5, 0), is forbidden or nearly so: its Kane energy 2|p|²/m is under 0.01 eV. The first transition at that point whose mean Kane energy is 1 eV or more lies 2.90 eV higher.", "Direct absorption that is under 1 per μm, but can still matter in a thick piece, begins at the least direct gap of 3.20 eV.", "Some polarisation reaches 1 per μm at 4.76 eV, and at 5.75 eV all of them do, a spread of 0.99 eV. The first polarisation lies along b and the last at 54° from a, 90° apart. In between, the strongest absorption falls back to 0.99 per μm, at 5.59 eV.", "Up to 10 eV, the mean ε₂, smoothed by 0.1 eV, has 5 peaks, of which the lowest in energy and the most prominent are 0.28 at 4.9 eV, 2.4 at 6.4 eV, 2.8 at 7.9 eV and 2.7 at 8.9 eV.", "Sunlight (AM1.5G) offers 1.1 mA/cm² above the band gap of 3.17 eV, of which a film 500 nm thick on a mirror, with no reflection at its front, absorbs 0.1. With only the radiative loss of a perfect absorber with that gap, a film's efficiency would be 0.2%.", "Spin–orbit coupling, which is left out, widens the band gap by 0.05 eV, but hardly changes the least direct one."]}, "run_times": {"this_property": ["HSE06 single point with band energies (11 atoms, 60 k-points, bands at 5 k-points): 11 s on 16 vCPUs (AMD EPYC).", "r²SCAN single point with independent-particle optics (11 atoms, 120 k-points, 60-point k-mesh for the optics, 79 bands, k·p interpolation between the k-points): 4.0 min on 4 vCPUs (AMD EPYC).", "r²SCAN single point with independent-particle optics (11 atoms, 120 k-points, 1 k-point for the optics, 22 empty bands): 10 s on 4 vCPUs (AMD EPYC).", "Together these used 20 vCPU-minutes."]}}